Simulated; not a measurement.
{"formula": "HfCo2SiB", "space_group": "I4mm", "property": "electric field gradients and quadrupole couplings", "method": {"name": "r²SCAN", "program": "dft", "known_error": "In our tests on 74 crystals, 83 quadrupole couplings of various elements lay typically 10% from the measured ones, and within 25% four times in five, though small ones can be far off."}, "notes": ["The gradients are for atoms at rest. Vzz is the tensor's principal value of largest size. A coupling is the size of eQVzz/h, for the isotope's tabulated quadrupole moment Q (Stone, IAEA, INDC(NDS)-0833, 2021).", "Spin–orbit coupling is left out, which can move the gradients at and beside Hf. In our tests it moved some heavy elements' by next to nothing, and Bi's in Bi₂Se₃ by over half.", "The remaining notes are on the crystal's structure and ground state.", "r²SCAN puts the magnetic metals Cr, Fe and Co too low in energy beside many of their compounds, so one that has been made can seem unstable, most of all where that element is among its competing phases."], "caution": "Some of these results are doubtful; see the notes after them.", "values": {"sites": {"Hf": {"Vzz_1e21_V_per_m2": -9.88, "asymmetry": 0.0, "isotope": "177Hf", "quadrupole_coupling_size_MHz": 805, "highest_NQR_line_MHz": 172}, "Co": {"Vzz_1e21_V_per_m2": -0.91, "asymmetry": 0.55, "isotope": "59Co", "quadrupole_coupling_size_MHz": 9.29, "highest_NQR_line_MHz": 1.93}, "Si": {"Vzz_1e21_V_per_m2": 0.58, "asymmetry": 0.0}, "B": {"Vzz_1e21_V_per_m2": 0.31, "asymmetry": 0.0, "Vzz_axis": "along c (towards a neighbouring Si)", "isotope": "11B", "quadrupole_coupling_size_MHz": 0.302, "highest_NQR_line_MHz": 0.151}}}, "structure": {"cell": {"a": 3.581, "c": 8.963}, "sites": [["Hf", "2a", 0, 0, 0], ["Co", "4b", 0, 0.5, 0.2308], ["Si", "2a", 0, 0, 0.3762], ["B", "2a", 0, 0, 0.6147]], "relaxed_in": "r²SCAN", "starting_structure": "a calculated one from the Open Quantum Materials Database"}, "ground_state": {"method": "r²SCAN", "program": "dft", "energy_above_hull_meV_per_atom": 68, "magnetic_order": "none"}, "notes_on_the_results": {"notes": ["By Löwdin's projections, B's p orbital along the axis of Vzz holds 0.90 electrons, and the two across it 0.97 each on average. These counts move charge from anions to cations, so they compare only between sites with like neighbours, and to about 0.03 electron. In our tests an imbalance of under 0.2 electron followed the gradient poorly.", "At Hf, Co and Si, a coarser mesh of k-points may change the gradient by up to a quarter, or by 0.04 × 10²¹ V/m² where it is small."]}, "run_times": {"this_property": ["r²SCAN single point with electric field gradients, 2 runs (5 atoms): 19 s (3,200 k-points) and 37 s (6,912 k-points) on 4 vCPUs (AMD EPYC).", "r²SCAN single point (5 atoms, 1,600 k-points): 18 s on 4 vCPUs (AMD EPYC).", "Together these used 4.9 vCPU-minutes."]}}